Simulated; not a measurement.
{"formula": "La2CoPtC", "space_group": "P4/mmm", "property": "relaxed structure and formation energy", "method": {"name": "r²SCAN", "program": "our DFT code", "known_error": "On magnetic metals in our tests, it missed measured formation enthalpies by 0.08 eV per atom and volumes by 2% on average. Its competing phases and elements may have used any of our builds. Put on one zero, their energies agreed within 0.13 meV per atom in nine of ten, but about one magnetic run in fifty ended in another state."}, "notes": ["A learned potential took the relaxation's first steps, and DFT finished it. No distortion of lower symmetry was looked for, except any that an order of spins or orbitals brings, so the crystal may be unstable against one.", "The values with spin–orbit coupling rest on a further run, with no atom moved and the spins started along c. All the others leave it out. In our tests on six compounds, our DFT code and VASP differed by 0.01 eV per atom on average in the coupling's effect on the formation energy.", "The hull is built from a list of measured and predicted phases of these elements, in the same method. Most of those were relaxed by a learned potential and then loosely by DFT, which in a few left the potential's cell as it was.", "In our tests the cohesive energies of 22 transition metals missed by 0.4 eV per atom on average, and a compound carries its elements' errors in proportion.", "The states at the Fermi level are averaged over about 0.1 eV.", "Our list of phases has no other structure of this formula, so none was compared.", "r²SCAN puts the magnetic metals Cr, Fe and Co too low in energy beside many of their compounds, so one that has been made can seem unstable, most of all where that element is among its competing phases. In our tests, the formation energies of CoSb, Co₂P, Zr₂Co, HfCo₂, FeGe, FeSi and Cr₃Si lay about 0.1 to 0.2 eV per atom above measured ones, but those of Pt's alloys with Cr or Fe (CrPt₃, FePt, FePt₃ and Fe₃Pt) lay about as far below.", "r²SCAN can give a metal moments that are too large, or that the real one lacks, and can choose the wrong order."], "values": {"formation_energy_eV_per_atom": -0.567, "energy_above_hull_meV_per_atom": 87, "cohesive_energy_eV_per_atom": 5.74, "band_gap_eV": 0.0, "states_at_fermi_level_per_eV_per_atom": 0.45, "unenhanced_sommerfeld_coefficient_mJ_per_K2_per_mol_of_atoms": 1.06, "density_g_per_cm3": 8.83, "volume_Å3_per_atom": 20.44, "magnetic_order": "antiferromagnetic", "kind_of_order_is_decided_in_this_method": true, "net_moment_μB_per_formula_unit": 0.0, "formation_energy_with_spin_orbit_eV_per_atom": -0.548, "band_gap_with_spin_orbit_eV": 0.0, "states_at_fermi_level_with_spin_orbit_per_eV_per_atom": 0.45, "dimensions_of_bonding": 3, "is_polar": false, "nearest_neighbours_Å": {"Co–C": 1.81, "La–C": 2.65, "La–Pt": 3.21}, "neighbours": {"La": "2 C at 2.65 Å (180° apart), 4 Co at 3.21 Å, 4 Pt at 3.21 Å and 6 La (2 at 3.63 and 4 at 3.75 Å)", "Co": "2 C at 1.81 Å (180° apart) and 8 La at 3.21 Å", "Pt": "8 La at 3.21 Å", "C": "2 Co at 1.81 Å (180° apart) and 4 La at 2.65 Å [CCo₂La₄ octahedron]"}, "shortest_distances_of_other_pairs_Å": {"Co–Co": 3.63, "Pt–Pt": 3.63, "Co–Pt": 3.75}, "lowest_mixture_of_other_formulas": [{"formula": "LaCoC2", "space_group": "Cc", "share_of_atoms": 0.4, "formation_energy_eV_per_atom": -0.307, "structure_is_from": "the Materials Project"}, {"formula": "La4Pt3", "space_group": "R-3c", "share_of_atoms": 0.389, "formation_energy_eV_per_atom": -1.126, "structure_is_from": "Alexandria"}, {"formula": "La7Pt3", "space_group": "P6_3mc", "share_of_atoms": 0.111, "formation_energy_eV_per_atom": -0.844, "structure_is_from": "the Materials Project"}, {"formula": "Co", "share_of_atoms": 0.1}], "energy_above_that_mixture_meV_per_atom": 87}, "structure": {"cell": {"a": 5.31, "c": 3.626}, "sites": [["La", "2e", 0, 0.5, 0.5], ["Co", "1a", 0, 0, 0], ["Pt", "1c", 0.5, 0.5, 0], ["C", "1b", 0, 0, 0.5]], "relaxed_in": "r²SCAN", "before_relaxation": {"source": "a calculated one from the Alexandria database", "space_group": "P4/mmm", "cell": {"a": 5.295, "c": 3.634}, "sites": [["La", "2e", 0, 0.5, 0.5], ["Co", "1a", 0, 0, 0], ["Pt", "1c", 0.5, 0.5, 0], ["C", "1b", 0, 0, 0.5]]}}, "notes_on_the_results": {"notes": ["The formation energy is relative to double hcp La, ferromagnetic fcc Co (lower in r²SCAN than its usual form), fcc Pt and graphite."]}, "run_times": {"relaxation_and_ground_state": ["The learned potential PET-OMat, first guess at the structure, which DFT may not use (5 atoms): 15 s on 4 vCPUs (AMD EPYC).", "Our DFT code, r²SCAN single point, 13 runs: from 6 s (5 atoms, 300 k-points, light settings) to 27 s (10 atoms, 160 k-points, spin-polarised, light settings) on 4 vCPUs (AMD EPYC), summing to 2.6 min.", "Our DFT code, r²SCAN single point, 4 runs (spin-polarised): from 9 s (10 atoms, 512 k-points) to 36 s (20 atoms, 96 k-points, light settings) on 16 vCPUs, summing to 77 s.", "Our DFT code, r²SCAN relaxation, 2 runs (5 atoms, 350 k-points, 5 steps): 10 to 12 s each on 4 vCPUs (AMD EPYC).", "Our DFT code, r²SCAN relaxation, 4 runs (10 atoms, spin-polarised): from 9 s (192 k-points, 5 steps) to 20 s (512 k-points, 4 steps) on 16 vCPUs, summing to 61 s.", "Our DFT code, r²SCAN single point with band energies (10 atoms, 512 k-points, bands at 185 k-points, spin-polarised): 26 s on 16 vCPUs (AMD EPYC).", "Our DFT code, r²SCAN single point with density of states (10 atoms, 90 k-points, 720-point k-mesh for the density of states, spin-polarised): 21 s on 16 vCPUs (AMD EPYC).", "Our DFT code, r²SCAN+SOC single point with density of states (10 atoms, 90 k-points, 720-point k-mesh for the density of states): 51 s on 16 vCPUs (AMD EPYC).", "Together these used 76 vCPU-minutes."]}}